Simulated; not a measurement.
{"series": "Au adatoms on Ir(111), under strain", "what_changes": "the biaxial strain", "about": "These values are gathered from the members' own records, and the series may have further members that aren't given here. A pair of members is compared in the methods that have both. The methods disagree on it if two put it in opposite orders, each by more than any stated margin, and it's otherwise too close to tell if one is within that margin. Signs are counted likewise. A percentage is null where the mean size is within the margin. Agreement between methods doesn't show that they're right.", "quantities": [{"quantity": "barrier for hopping, in the easiest direction, in eV", "methods_and_checks": [{"for": ["3% of biaxial compression", "1.5% of biaxial compression", "1.5% of biaxial tension", "3% of biaxial tension"], "about": "Plane-wave PAW in the DFT code. Sites and paths were searched on a learned potential that was corrected to each member's first method, and were converged in every semilocal one, while any hybrid's values are single points. A barrier for hopping is the highest saddle on the lowest route that was found from the adatom's lowest site to a copy of it, less that site's energy. On flat faces, mostly of metals, r²SCAN+rVV10's barriers have a median error of 26% against 87 measurements, which misses our mark of 20%. No strained, capped, alloyed or partly covered metal was among them."}, {"for": ["no strain"], "about": "Plane-wave PAW in the DFT code. Sites and paths were searched on a learned potential that was corrected to each member's first method, and were converged in every semilocal one, while any hybrid's values are single points. A barrier for hopping is the highest saddle on the lowest route that was found from the adatom's lowest site to a copy of it, less that site's energy. On flat faces, mostly of metals, r²SCAN+rVV10's barriers have a median error of 26% against 87 measurements, which misses our mark of 20%."}], "members": [{"member": "3% of biaxial compression", "r²SCAN+rVV10": 0.15, "PBEsol": 0.153, "RPBE": 0.117}, {"member": "1.5% of biaxial compression", "r²SCAN+rVV10": 0.16, "PBEsol": 0.163, "RPBE": 0.126}, {"member": "no strain", "r²SCAN+rVV10": 0.172, "PBEsol": 0.174, "RPBE": 0.136}, {"member": "1.5% of biaxial tension", "note": "Its own record lists a doubt.", "r²SCAN+rVV10": 0.184, "PBEsol": 0.185, "RPBE": 0.146}, {"member": "3% of biaxial tension", "note": "Its own record lists a doubt.", "r²SCAN+rVV10": 0.193, "PBEsol": 0.192, "RPBE": 0.153}], "agreement": {"margin": 0.02, "all methods": {"on_each_member's_sign": {"agree": 5, "disagree": 0}, "on_each_pair's_order": {"agree": 3, "disagree": 0, "too_close_to_tell": 7}}, "PBEsol against r²SCAN+rVV10": {"on_each_member's_sign": {"agree": 5, "disagree": 0}, "on_each_pair's_order": {"agree": 5, "disagree": 0, "too_close_to_tell": 5}, "mean_difference": 0.0016, "mean_absolute_difference_as_percent_of_the_mean_size": 1.2, "mean_absolute_difference_in_changes_between_members_as_percent_of_their_mean_size": 9.1}, "RPBE against r²SCAN+rVV10": {"on_each_member's_sign": {"agree": 5, "disagree": 0}, "on_each_pair's_order": {"agree": 3, "disagree": 0, "too_close_to_tell": 7}, "mean_difference": -0.0362, "mean_absolute_difference_as_percent_of_the_mean_size": 21.1, "mean_absolute_difference_in_changes_between_members_as_percent_of_their_mean_size": 16.4}}}, {"quantity": "adsorption energy, in eV", "methods_and_checks": ["Plane-wave PAW in the DFT code. Sites and paths were searched on a learned potential that was corrected to each member's first method, and were converged in every semilocal one, while any hybrid's values are single points. An adsorption energy is from the clean slab and the free atom, and is negative where the atom binds. Against 26 measured adsorption energies of metal atoms, nearly all on metals, r²SCAN+rVV10's median error is 26% (0.53 eV; always guessing the measured median gives 15%), and it binds too strongly in 21. That misses our mark of 10%."], "members": [{"member": "3% of biaxial compression", "r²SCAN+rVV10": -3.307, "PBEsol": -3.201, "RPBE": -2.297}, {"member": "1.5% of biaxial compression", "r²SCAN+rVV10": -3.398, "PBEsol": -3.299, "RPBE": -2.366}, {"member": "no strain", "r²SCAN+rVV10": -3.448, "PBEsol": -3.362, "RPBE": -2.415}, {"member": "1.5% of biaxial tension", "note": "Its own record lists a doubt.", "r²SCAN+rVV10": -3.511, "PBEsol": -3.423, "RPBE": -2.481}, {"member": "3% of biaxial tension", "note": "Its own record lists a doubt.", "r²SCAN+rVV10": -3.592, "PBEsol": -3.499, "RPBE": -2.559}], "agreement": {"margin": 0.02, "all methods": {"on_each_member's_sign": {"agree": 5, "disagree": 0}, "on_each_pair's_order": {"agree": 10, "disagree": 0}}, "PBEsol against r²SCAN+rVV10": {"on_each_member's_sign": {"agree": 5, "disagree": 0}, "on_each_pair's_order": {"agree": 10, "disagree": 0}, "mean_difference": 0.0944, "mean_absolute_difference_as_percent_of_the_mean_size": 2.7, "mean_absolute_difference_in_changes_between_members_as_percent_of_their_mean_size": 7.5}, "RPBE against r²SCAN+rVV10": {"on_each_member's_sign": {"agree": 5, "disagree": 0}, "on_each_pair's_order": {"agree": 10, "disagree": 0}, "mean_difference": 1.03, "mean_absolute_difference_as_percent_of_the_mean_size": 29.8, "mean_absolute_difference_in_changes_between_members_as_percent_of_their_mean_size": 7.2}}}]}